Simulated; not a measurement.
{"fragment": "Ni(PF3)", "formula": "NiPF3", "face": "δ-Ni₂Si(100)", "about": "Part of a network of reactions for the thermal atomic layer deposition of Ni2Si on itself. The slab was cut from the crystal at rev-vdW-DF2's lattice (a = 5.016, b = 3.715, c = 7.040 Å), and is 6.9 Å thick, with its lowest 44% of atoms held and Ni outermost. In rev-vdW-DF2 it had the lowest surface energy, by only 1 to 3%, of 57 endings of 9 low-index faces that aren't polar, each in its smallest cell, at chemical potentials midway between those of the film's equilibria with its two neighbouring solids. In rev-vdW-DF2's tests of this slab with Cl, CO and an adatom, a finer k-mesh than the energies' moved an energy of adsorption by up to 0.007 eV (0.5%), a wider cell (where the site was the same) by 0.009 eV (0.7%), and more held layers by 0.07 eV (5.0%), where the percentages are of those energies' mean size. The film is taken to be this form of the crystal, though it may grow in another, or be amorphous.", "method": "Plane-wave PAW DFT. rev-vdW-DF2 made the structures and vibrations, from starts that learned potentials proposed, and r²SCAN+rVV10, optB88-vdW and RPBE are single points on those structures. optB88-vdW is close kin to rev-vdW-DF2, so their agreement shows little, and RPBE has no dispersion, so it binds large fragments too weakly. A star marks what is adsorbed. Each fragment is alone in its cell on a clean face, where a film that grows is crowded and rough. Energies are electronic, with no zero-point energy unless they say so. The slab is Ni48Si24, with its lowest 32 atoms held, in a cell of 1.05 nm² by 22.5 Å, with a dipole correction. Its k-mesh is 2×2 shifted for structures and 3×3 for energies, which are extrapolated from a Gaussian smearing of 0.2 eV. Each energy had a search for lower electronic states. rev-vdW-DF2's also tested for a magnet, and the other methods have spin only where it found one. Free molecules and solids were relaxed in rev-vdW-DF2 too, in cells and meshes of their own, and each method has one cutoff for them and the slab. Atoms count as bonded within 1.22 times the sum of their covalent radii plus 0.1 Å, and hollows of different stacking aren't told apart. Wavenumbers are with the slab held still, so by the reduced mass the stretch of a bond to one of its atoms is too low, by up to about half where that atom is much the lighter.", "search": "The learned potential PET-MAD relaxed 112 starts, which were made by docking it at random sites. It then tried 96 changes to the lowest. Another learned potential relaxed 144 more starts. DFT relaxed 5 of the proposed structures.", "known_errors": ["Against 9 binding energies of H, O and small molecules on Ru, Rh and Ir, derived from measurements, the mean absolute error was 0.33 eV (29% of the mean size) in rev-vdW-DF2, 0.49 (43%) in r²SCAN+rVV10, 0.33 (29%) in optB88-vdW and 0.29 (25%) in RPBE. In rev-vdW-DF2, all of them were too strong. RPBE's error is mostly that of NH₃ and two alkanes, which it binds too weakly or not at all. In rev-vdW-DF2, 7 differences between them of over 0.2 eV (0.61 on average) were 25% off, and 100% had the right sign. So rev-vdW-DF2 missed our pass mark (0.2 eV and 25%, with differences under 50% off and 85% right in sign). Trends between faces are barely tested. No measured case had a halogen, a precursor or a large ligand, or was on Mo or a compound.", "In all 26 whole reactions that were checked against tabulated enthalpies (of metal halides, carbonyls and RuO₄), all four methods put the way from the gaseous precursor to the film too far uphill, by a mean 1.6 to 1.9 eV a molecule (47% to 57% of the mean size). Their spread doesn't show this error, and how it's shared among the steps is unknown.", "A random 75 early fragments were searched again, about three times as hard and from another seed. In rev-vdW-DF2 that found a state over 0.1 eV lower (3% of a mean formation energy) in 6 of them, by at most 0.8 eV. The larger ones among them had had about 50 to 65 starts on PET-MAD, where later ones have 112."], "first_starts_that_became_something_else_on_PET-MAD": {"Ni(PF2)* + F*": 11, "Ni(PF2)F*": 7, "Ni* + PF3*": 4}, "formation_energy_eV": {"reaction": "Ni(solid) + 3 HF(g) + PH3(g) → Ni(PF3)* + 3 H2(g)", "rev-vdW-DF2": -2.98, "r²SCAN+rVV10": -3.18, "optB88-vdW": -3.15, "RPBE": -2.25, "range": "0.93 eV, 32% of their mean size (0.20 eV without RPBE)", "signs": "agree"}, "in_rev-vdW-DF2": {"bonded": "Ni to 4 Ni and 3 Si", "bonds_to_the_slab_Å": {"Ni1–Si(s)": [2.34, 2.34, 2.53], "Ni1–Ni(s)": [2.39, 2.53, 2.54, 2.78]}, "own_bonds_Å": {"Ni1–P3": 2.07, "F2–P3": 1.58, "P3–F4": 1.58, "P3–F5": 1.58}, "bader_charge_e": -0.16, "bader_charges_e": {"Ni1": -0.13, "F2": -0.79, "P3": 2.36, "F4": -0.79, "F5": -0.8}, "work_function_eV": {"clean": 4.95, "with_it": 5.2}, "d_band_centre_of_the_bonded_atoms_when_clean_eV": -1.72, "largest_move_of_a_slab_atom_Å": 0.39, "wavenumbers_cm-1": "20 24 26 115 121 149 195 220 321 342 343 491 815 823 824", "structure_Å": "Ni1 0.00 0.00 0.40; F2 0.60 -1.13 3.30; P3 0.13 0.13 2.47; F4 -1.15 0.49 3.31; F5 1.12 1.19 3.11; Ni(s) -0.12 -0.13 -1.98; Ni(s) 1.53 1.61 -1.27; Si(s) -1.68 -1.77 -0.26; Si(s) 2.07 -0.55 -0.55; Si(s) -0.66 2.04 -0.55; Ni(s) 0.48 -2.22 -0.73; Ni(s) -2.24 0.36 -0.72"}, "run_times": ["a search for a fragment's poses with the learned potential PET-MAD (77 atoms): 600 s on 16 vCPUs (AMD EPYC).", "relaxations with a learned potential, and not DFT (77 atoms): 26 s on one shared H100.", "rev-vdW-DF2 relaxation of a slab, 6 runs (72 to 77 atoms): 23 to 291 s each on 16 vCPUs (AMD EPYC, Intel Xeon).", "rev-vdW-DF2 single point on a slab, with a search for lower electronic states, 3 runs (72 to 77 atoms): 21 to 294 s each on 16 vCPUs (AMD EPYC, Intel Xeon).", "r²SCAN+rVV10 single point on a slab, with a search for lower electronic states, 2 runs (72 to 77 atoms): 89 to 151 s each on 16 vCPUs (AMD EPYC).", "optB88-vdW single point on a slab, with a search for lower electronic states, 2 runs (72 to 77 atoms): 32 to 231 s each on 16 vCPUs (AMD EPYC, Intel Xeon).", "RPBE single point on a slab, with a search for lower electronic states, 2 runs (72 to 77 atoms): 26 to 31 s each on 16 vCPUs (AMD EPYC).", "rev-vdW-DF2 force constants of an adsorbate by finite differences in the DFT code (77 atoms): 329 s on 16 vCPUs (AMD EPYC)."]}